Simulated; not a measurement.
{"formula": "HgIn2Se4", "space_group": "I-4", "property": "an insulator's gap by GW with its levels iterated, and r²SCAN's screening held", "method": {"name": "evGW₀, starting from the crystal as relaxed in r²SCAN+rVV10", "program": "VASP 6.6.1; our DFT code", "as_run": ["evGW₀, by VASP on top of our DFT code's G₀W₀, on the structure that r²SCAN+rVV10 relaxed in our DFT code, without spin–orbit coupling or phonons. The levels in G are iterated, while the orbitals and the screening stay r²SCAN's."], "by_quantity": ["band gap, least direct gap: evGW₀"], "in_general": "The quasiparticle levels are put back into the Green's function until they reproduce themselves, while the orbitals and the screening stay r²SCAN's. That suits s and p semiconductors, and fails where r²SCAN's bands are poor. Spin–orbit coupling and phonons are left out. On nine simple solids it missed measured gaps, with phonons' effect removed, by 0.1 eV on average and 0.4 at worst. Our DFT code calculates the first step and VASP the further cycles. Our own scripts extrapolate the first step in plane waves and k-points, add the cycles' change, and interpolate onto denser bands."}, "notes": ["evGW₀, by VASP on top of our DFT code's G₀W₀, on the structure that r²SCAN+rVV10 relaxed in our DFT code, without spin–orbit coupling or phonons. The levels in G are iterated, while the orbitals and the screening stay r²SCAN's."], "structure": {"cell": {"a": 5.877, "c": 11.575}, "sites": [["Hg", "2a", 0, 0, 0], ["In", "2b", 0, 0, 0.5], ["In", "2c", 0, 0.5, 0.25], ["Se", "8g", 0.2217, 0.2674, 0.639]], "relaxed_in": "r²SCAN+rVV10", "starting_structure": "a measured one from the Crystallography Open Database"}, "values": {"band_gap_by_evGW₀_in_eV": 1.73, "least_direct_gap_by_evGW₀_in_eV": 1.73}, "notes_on_the_results": {"notes": ["Band gap by evGW₀: 1.73 eV, direct, at Γ.", "Between the two edge states r²SCAN gives a gap of 1.04 eV, one step of GW from it gives 1.64 and evGW₀ gives 1.73.", "One step keeps only the share Z of the correction, 0.75 at the top and 0.78 at the bottom, and iterating the levels restores part of the rest.", "Convergence: the first step is our DFT code's, extrapolated in its k-mesh and basis, with a remainder that is fitted to higher cutoffs in small cells. What the cycles add to it is VASP's, on 16 k-points with the screening cut off at 100 eV. The numerical error is about ±0.09 eV, its largest part from the first step's extrapolations.", "Spin–orbit coupling narrows r²SCAN's gap by 0.12 eV, which isn't included."], "on_the_method": {"caveats": ["The numerical error is about ±0.09 eV, its largest part from the first step's extrapolations."], "uncertainty_of_the_calculation": {"band gap": "0.09 eV"}}}, "run_times": {"this_calculation": ["Our DFT code, G₀W₀@r²SCAN quasiparticle energies with their ground state, 4 runs (7 atoms): from 26 s (4 k-points, 509 bands, 100 eV screening cutoff) to 1.8 min (32 k-points, 509 bands, 100 eV screening cutoff) on 4 vCPUs (Intel Xeon), summing to 3.9 min.", "Our DFT code, G₀W₀@r²SCAN quasiparticle energies with their ground state, 2 runs (7 atoms): 16 s (4 k-points, 1,966 bands, 260 eV screening cutoff) and 24 s (4×4×4 k-mesh, 509 bands, 100 eV screening cutoff) on 16 vCPUs (AMD EPYC).", "Our DFT code, r²SCAN+rVV10 single point with band energies (7 atoms, 128 k-points, bands at 11 k-points): 31 s on 4 vCPUs (Intel Xeon).", "Our DFT code, r²SCAN single point, 2 runs (7 atoms): 7 s (4×4×4 k-mesh) and 12 s (200 k-points) on 4 vCPUs (Intel Xeon).", "Our DFT code, r²SCAN single point with band energies, 2 runs (7 atoms, 4×4×4 k-mesh): 7 s (bands at 3 k-points) and 15 s (bands at 62 k-points) on 4 vCPUs (Intel Xeon).", "Our DFT code, r²SCAN+SOC single point with band energies (7 atoms, 4×4×4 k-mesh, with a search for the band edges over many further k-points): 8 s on 16 vCPUs (AMD EPYC)."]}}